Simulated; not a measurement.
{"formula": "CrF5", "space_group": "Pbcm", "property": "orbital make-up of the electronic states", "method": {"name": "r²SCAN+U+rVV10 (U = 1 eV on Cr), with Löwdin's projections of the states", "program": "our DFT code", "known_error": "In our tests on eleven compounds of Cr to Ni, VASP's U, which acts on other orbitals than our DFT code's, gave the d states 1 to 9 points more of the valence edge, in one made the lowest empty state another band's, and moved the d states' centre up by up to 0.4 eV and the anion's p down by up to 0.6 in the five where those were compared, while another choice of orbitals often changes a share by 10 to 60% of itself."}, "notes": ["Our DFT code projects the states on free atoms' orbitals, made orthogonal by Löwdin's method, and our own script averages over energy, so counts and shares are approximate.", "A shell's centre is the mean energy of the middle 80% of its filled states, over all its element's atoms, and its marks are the means around their 10% and 90% points. Its count includes its share of the bonds, so a formally empty shell has one too.", "What a shell has below the lowest energy that is counted, as in the 2s bands of N, O and F, is left out, so its count can be short.", "Energies are from the valence-band top, and states are counted down to −12 eV. A shell may have gaps between its marks, so its centre is a mean and needn't be a level. Weight in a distant band can pull a mark far out, and the centre too.", "The U lowers the filled states of the shell that it acts on and raises the empty ones, so these figures depend on its size.", "The shares of the highest filled and the lowest empty state are means over any states that are degenerate with them. Those within 0.3 eV can differ, since a flatter band nearby can outweigh that state.", "The rest of the states lies in shells that aren't named, such as most elements' outer s, or in no orbital, as between the atoms. Most metals' empty p shells aren't projected on, so their neighbours' counts and shares take in part of that weight.", "The remaining notes are on the crystal's structure and ground state.", "In our tests on five chlorides and bromides, the gap in r²SCAN with a U was up to 1.5 eV too narrow. We have tested no fluoride, whose gap may be several eV too narrow.", "r²SCAN+U+rVV10 can choose the wrong magnetic order, or give one to a crystal that really has none."], "caution": "The crystal's structure or ground state is in some doubt; see the notes after the results.", "structure": {"cell": {"a": 7.473, "b": 7.51, "c": 5.499}, "sites": [["Cr", "4d", 0.2409, 0.0886, 0.25], ["F", "4c", 0.1511, 0.25, 0], ["F", "4d", 0.0243, 0.0217, 0.25], ["F", "4d", 0.4196, 0.2277, 0.25], ["F", "8e", 0.3141, 0.5506, 0.5253]], "relaxed_in": "r²SCAN+U+rVV10 (U = 1 eV on Cr)", "starting_structure": "a calculated one from the Materials Project"}, "values": {"filled_shells": {"Cr 3d": {"electrons_per_atom": 3.6, "centre_eV": -4.46, "lower_mark_eV": -5.7, "upper_mark_eV": -0.8}, "F 2p": {"electrons_per_atom": 5.4, "centre_eV": -3.12, "lower_mark_eV": -5.3, "upper_mark_eV": -1.5}}, "shares_within_0.3_eV_of_the_valence_band_top_percent": {"F 2p": 49, "Cr 3d": 48, "the rest": 4}, "shares_within_0.3_eV_of_the_conduction_band_bottom_percent": {"Cr 3d": 60, "F 2p": 36, "the rest": 4}, "shares_of_the_highest_filled_state_percent": {"F 2p": 50, "Cr 3d": 47, "the rest": 3}, "shares_of_the_lowest_empty_state_percent": {"Cr 3d": 60, "F 2p": 36, "the rest": 5}}, "ground_state": {"method": "r²SCAN+U+rVV10", "program": "our DFT code", "energy_above_hull_meV_per_atom": 0, "magnetic_order": "antiferromagnetic"}, "notes_on_the_results": {"notes": ["The remaining notes are on the crystal's structure and ground state.", "The electrons with a U may settle in several states, and this is the lowest that a search found in this cell."]}, "run_times": {"this_property": ["Our DFT code, r²SCAN+U+rVV10 single point with density of states (24 atoms, 80 k-points, 640-point k-mesh for the density of states, spin-polarised): 3.2 min on 16 vCPUs (Intel Xeon)."]}}